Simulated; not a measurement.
{"formula": "AgCuO2", "space_group": "C2/m", "property": "point defect", "of": {"defect": "C on O's site"}, "method": {"name": "HSE06 supercell at one k-point, with the atoms held where r²SCAN left them after a search in PBEsol, and corrected for its size", "program": "VASP 6.6.1, with our DFT code for the band gap and the permittivities, and pydefect 0.10.1 for the correction", "known_error": "Only two deep acceptors' levels were checked, which were 0.06 and 0.13 eV deeper than measured; those tests had no host whose gap r²SCAN closes."}, "notes": ["Charges from +2 to −4 were calculated, in a supercell of 80 atoms whose images lie 10.2 Å apart. There, at one mean-value k-point, away from Γ, VASP relaxed 19 defect structures with PBEsol, and then, with r²SCAN, the best at each charge that the defect held. A relaxation stops, often at its first step in the second functional, once it is predicted to gain under 4 meV more in the first or 8 meV in the second, and that gain is counted. One that runs out of steps may have up to 50 meV left. The size correction (after Kumagai and Oba) uses a static permittivity of 6 to 22 by axis, from our DFT code's perturbation theory with r²SCAN. That functional gives this crystal next to no gap, so the permittivity is a rough one, from a coarse k-mesh that avoids the points of high symmetry, and with the response to a field in HSE06.", "VASP then ran HSE06 on one of the defect's structures and on the perfect cell, with the atoms held. Those are the states that were stable in r²SCAN or might become so, and the hybrid hasn't tested any other charge. The valence-band top is the perfect cell's highest level, moved by r²SCAN's step from its k-point to the true top, and the gap of 0.9 eV is HSE06's by our DFT code.", "Only the nearest neighbours are listed, so longer bonds may be left out.", "The remaining notes are on the crystal's structure and ground state.", "A real form can lie above another if it is made at high pressure or temperature. DFT can also misrank two forms, as r²SCAN puts rutile above anatase, and hcp Co above bcc.", "r²SCAN binds monovalent Cu in oxides too weakly against divalent Cu and the metal, by about 0.1 eV for each Cu atom in our test against measurement. So it makes Cu₂O unstable against CuO and Cu, though the real one is stable."], "caution": "Some of these results are doubtful; see the notes after them.", "values": {"host_band_gap_eV": 0.89, "stable_charges": [0], "transition_levels": []}, "structure": {"cell": {"a": 6.18, "b": 2.781, "c": 5.909, "beta": 108.84}, "sites": [["Ag", "2a", 0, 0, 0], ["Cu", "2d", 0, 0.5, 0.5], ["O", "4i", 0.1324, 0, 0.7047]], "relaxed_in": "r²SCAN", "starting_structure": "a measured one from the Crystallography Open Database"}, "ground_state": {"method": "r²SCAN", "program": "our DFT code", "energy_above_hull_meV_per_atom": 28, "magnetic_order": "none"}, "notes_on_the_results": {"notes": ["The defect is neutral at every Fermi level, with no level found in the gap. No positive state was found to be stable in the gap. No negative state was found to be stable in the gap.", "Counting from the valence-band top, the study from r²SCAN's energies, in the same gap, has no level in the gap.", "At a charge of 0, it has 1 O at 1.20 Å, 2 Cu at 1.93 Å and 1 Ag at 2.29 Å, where O had 2 Cu at 1.85 Å and 1 Ag at 2.15 Å, and lies 1.3 Å off the site, and one O atom has moved 1.0 Å off its site.", "At a charge of 0, HSE06 leaves a force of 2.2 eV/Å, net of any in the perfect cell, on an atom, so that state might gain up to some tenths of an eV by relaxing.", "In r²SCAN the crystal's bands meet or nearly do, so its step to the valence-band top is rough.", "The remaining notes are on the crystal's structure and ground state.", "The crystal lies 28 meV per atom above another structure of this formula, in space group P6_3/mmc.", "The ground state's bands, in r²SCAN, touch or overlap only slightly, and that functional can close a real gap."]}, "run_times": {"this_property": ["Our DFT code, r²SCAN single point (4 atoms, 192 k-points): 5 s on 4 vCPUs (AMD EPYC).", "Our DFT code, r²SCAN single point (4 atoms, 4,608 k-points): 12 s on 16 vCPUs (AMD EPYC).", "Our DFT code, HSE06 single point with band energies (4 atoms, 300 k-points, bands at 6 k-points): 68 s on 16 vCPUs (AMD EPYC).", "Our DFT code, HSE06 single point (4 atoms, 300 k-points): 33 s on 16 vCPUs (AMD EPYC).", "Our DFT code, r²SCAN single point with band energies (4 atoms, 432 k-points, bands at 4 k-points): 7 s on 4 vCPUs (AMD EPYC).", "Our DFT code, r²SCAN DFPT permittivity and Born charges with their ground state, stopped by an error (4 atoms, 192 k-points): 45 s on 16 vCPUs (AMD EPYC).", "Our DFT code, HSE06 DFPT permittivity and Born charges with their ground state (4 atoms, 192 k-points): 8.1 min on 16 vCPUs (AMD EPYC).", "Our DFT code, r²SCAN DFPT Γ-point phonons with their ground state (4 atoms, 192 k-points): 5.2 min on 4 vCPUs (AMD EPYC).", "pydefect, finite-size charge corrections, 17 runs: 2 to 4 s each on 4 vCPUs (Intel Xeon), summing to 48 s.", "Its runs, timed or not, include those on the perfect crystal, and the semilocal search for the defect's structures."]}}